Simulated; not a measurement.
{"formula": "CsCuZnTe2", "space_group": "Cmme", "property": "Bader charges", "method": {"name": "r²SCAN+rVV10, with Bader's analysis of the density", "program": "our DFT code", "known_error": "In our tests on over 100 crystals, our DFT code's and VASP's mean charges of an element differed by 0.01 e in the median, and by about 0.3 e at most, in perchlorates, where our DFT code's match a calculation with all the electrons."}, "notes": ["A Bader charge is not an oxidation state: in a salt it's usually smaller, and in an alloy it also counts how the atoms share the space.", "Our own script averages the atoms' charges, and gives any maximum of the density on a bond between two like atoms of a non-metal or metalloid to those atoms.", "The values leave out spin–orbit coupling.", "The remaining notes are on the crystal's structure and ground state.", "r²SCAN+rVV10 puts Cu's and Ag's filled d levels too high, so such a compound's gap is typically 0.6 to 1.1 eV too narrow, and can close.", "With spin–orbit coupling a gap in r²SCAN+rVV10 is usually too narrow, so it needn't be nearer the real one than the gap without."], "structure": {"cell": {"a": 6.516, "b": 14.808, "c": 6.698}, "sites": [["Cs", "4g", 0, 0.25, 0.2341], ["Cu", "4c", 0, 0, 0], ["Zn", "4b", 0.25, 0, 0.5], ["Te", "8m", 0, 0.1042, 0.7198]], "relaxed_in": "r²SCAN+rVV10", "starting_structure": "a calculated one from the Alexandria database"}, "values": {"mean_charges_e": {"Cs": 0.79, "Cu": 0.14, "Zn": 0.6, "Te": -0.76}, "mean_basin_volumes_Å3": {"Cs": 39.1, "Cu": 21.1, "Zn": 16.2, "Te": 42.6}}, "ground_state": {"method": "r²SCAN+rVV10", "program": "our DFT code", "energy_above_hull_meV_per_atom": 78, "magnetic_order": "none"}, "run_times": {"this_property": ["Our DFT code, r²SCAN+rVV10 single point with Bader charges (10 atoms, 144 k-points): 42 s on 4 vCPUs (Intel Xeon)."]}}